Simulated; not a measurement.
{"formula": "CaGa6Al2", "space_group": "Immm", "property": "relaxed structure and formation energy", "method": {"name": "r²SCAN", "program": "dft", "known_error": "On alloys and other crystals with few anions or none in our tests, it missed measured formation enthalpies by 0.05 eV per atom and volumes by 1.5% on average. Its competing phases and elements may have used any of our builds. Put on one zero, their energies agreed within 0.13 meV per atom in nine of ten, but about one magnetic run in fifty ended in another state."}, "notes": ["A learned potential took the relaxation's first steps, and DFT finished it. No distortion of lower symmetry was looked for, except any that an order of spins or orbitals brings, so the crystal may be unstable against one.", "The hull is built from a list of measured and predicted phases of these elements, in the same method. Most of those were relaxed by a learned potential and then loosely by DFT, which in a few left the potential's cell as it was.", "The states at the Fermi level are averaged over about 0.1 eV.", "A label such as Ga1 counts that element's sites, in the structure's order.", "The formation energy is relative to fcc Ca, α-Ga and fcc Al.", "Our list of phases has no other structure of this formula, so none was compared."], "values": {"formation_energy_eV_per_atom": -0.129, "energy_above_hull_meV_per_atom": 105, "cohesive_energy_eV_per_atom": 3.05, "band_gap_eV": 0.0, "states_at_fermi_level_per_eV_per_atom": 0.28, "unenhanced_sommerfeld_coefficient_mJ_per_K2_per_mol_of_atoms": 0.67, "density_g_per_cm3": 4.85, "volume_Å3_per_atom": 19.51, "magnetic_order": "none", "dimensions_of_bonding": 3, "is_polar": false, "nearest_neighbours_Å": {"Ga–Ga": 2.57, "Ga–Al": 2.65, "Ca–Ga": 3.07}, "neighbours": {"Ca": "12 Ga (4 at 3.07 and 8 at 3.38 Å)", "Ga1": "3 Ga (2 at 2.57 and 1 at 2.59 Å), 4 Al at 2.76 Å and 2 Ca at 3.07 Å", "Ga2": "4 Ga (1 at 2.57, 2 at 2.58 and 1 at 2.66 Å), 3 Al (1 at 2.65 and 2 at 3.20 Å) and 2 Ca at 3.38 Å", "Al": "10 Ga (2 at 2.65, 4 at 2.76 and 4 at 3.20 Å) and 1 Al at 2.74 Å"}, "shortest_distances_of_other_pairs_Å": {"Ca–Al": 3.86}, "lowest_mixture_of_other_formulas": [{"formula": "CaGa4", "space_group": "I4/mmm", "share_of_atoms": 0.556, "formation_energy_eV_per_atom": -0.422, "structure_is_from": "the Materials Project"}, {"formula": "Al", "share_of_atoms": 0.222}, {"formula": "Ga", "share_of_atoms": 0.222}], "energy_above_that_mixture_meV_per_atom": 105}, "structure": {"cell": {"a": 4.025, "b": 7.224, "c": 12.076}, "sites": [["Ca", "2a", 0, 0, 0], ["Ga", "4h", 0, 0.1794, 0.5], ["Ga", "8l", 0, 0.3161, 0.3037], ["Al", "4j", 0.5, 0, 0.3866]], "relaxed_in": "r²SCAN", "before_relaxation": {"source": "a calculated one from the Alexandria database", "space_group": "Immm", "cell": {"a": 4.03, "b": 7.282, "c": 12.401}, "sites": [["Ca", "2a", 0, 0, 0], ["Ga", "4h", 0, 0.1803, 0.5], ["Ga", "8l", 0, 0.3158, 0.3047], ["Al", "4j", 0.5, 0, 0.3859]]}}, "notes_on_the_results": {"notes": ["No lower state came from starting with parallel or opposed spins."]}, "run_times": {"relaxation_and_ground_state": ["The learned potential PET-MAD, first guess at the structure, which DFT may not use (9 atoms): 16 s on 4 vCPUs (AMD EPYC).", "r²SCAN single point, 7 runs (9 atoms): from 5 s (192 k-points, light settings) to 31 s (192 k-points, spin-polarised, light settings) on 4 vCPUs, summing to 86 s.", "r²SCAN single point, 4 runs (18 atoms, spin-polarised, light settings): from 10 s to 31 s (both of those: 96 k-points) on 16 vCPUs, summing to 72 s.", "r²SCAN relaxation, 2 runs (9 atoms, 5 steps): 5 s (225 k-points) and 16 s (480 k-points) on 16 vCPUs.", "r²SCAN single point with band energies (9 atoms, 240 k-points, bands at 192 k-points): 11 s on 16 vCPUs (Intel Xeon).", "Together these used 35 vCPU-minutes."]}}